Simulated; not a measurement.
{"formula": "SiS2", "space_group": "I-42d", "property": "orbital make-up of the electronic states", "method": {"name": "r²SCAN, with Löwdin's projections of the states", "program": "our DFT code", "known_error": "In our tests on 61 crystals, our DFT code and VASP agreed within 0.05 eV on a centre and 1 point on a share nine times in ten, but another choice of orbitals often changes a share by 10 to 60% of itself, and typically moves a centre by 0.1 eV, or by 0.3 for an early metal's d and 0.7 for a metal's p."}, "notes": ["Our DFT code projects the states on free atoms' orbitals, made orthogonal by Löwdin's method, and our own script averages over energy, so counts and shares are approximate.", "A shell's centre is the mean energy of the middle 80% of its filled states, over all its element's atoms, and its marks are the means around their 10% and 90% points. Its count includes its share of the bonds, so a formally empty shell has one too.", "Energies are from the valence-band top, and states are counted down to −17 eV. A shell may have gaps between its marks, so its centre is a mean and needn't be a level. Weight in a distant band can pull a mark far out, and the centre too.", "The shares of the highest filled and the lowest empty state are means over any states that are degenerate with them. Those within 0.3 eV can differ, since a flatter band nearby can outweigh that state.", "The rest of the states lies in shells that aren't named, such as most elements' outer s, or in no orbital, as between the atoms.", "The remaining notes are on the crystal's structure and ground state.", "The measured crystal that matches it was made under high pressure, and may be only metastable at normal pressure.", "A real form can lie above another if it is made at high pressure or temperature. DFT can also misrank two forms, as r²SCAN puts rutile above anatase, and hcp Co above bcc.", "The gap in r²SCAN is typically 20 to 30% too narrow, by our tests."], "caution": "The crystal's structure or ground state is in some doubt; see the notes after the results.", "structure": {"cell": {"a": 5.553, "c": 8.698}, "sites": [["Si", "4a", 0, 0, 0], ["S", "8d", 0.2177, 0.25, 0.125]], "relaxed_in": "r²SCAN", "starting_structure": "a measured one from the Crystallography Open Database"}, "values": {"filled_shells": {"Si 3p": {"electrons_per_atom": 2.2, "centre_eV": null, "lower_mark_eV": null, "upper_mark_eV": -2.0}, "S 3p": {"electrons_per_atom": 4.6, "centre_eV": -2.2, "lower_mark_eV": -5.9, "upper_mark_eV": -0.3}}, "shares_within_0.3_eV_of_the_valence_band_top_percent": {"S 3p": 95, "Si 3p": 1, "the rest": 3}, "shares_within_0.3_eV_of_the_conduction_band_bottom_percent": {"Si 3p": 38, "S 3p": 24, "the rest": 38}, "shares_of_the_highest_filled_state_percent": {"S 3p": 97, "Si 3p": 1, "the rest": 2}, "shares_of_the_lowest_empty_state_percent": {"Si 3p": 48, "S 3p": 21, "the rest": 31}}, "ground_state": {"method": "r²SCAN", "program": "our DFT code", "energy_above_hull_meV_per_atom": 22, "magnetic_order": "none"}, "notes_on_the_results": {"notes": ["Part of Si 3p lies far down, among the s bands, which pull its lower mark down to −12.8 eV, and can pull its centre too, which comes out at −6.32 eV, so neither is given as a value.", "The remaining notes are on the crystal's structure and ground state.", "The crystal lies 22 meV per atom above another structure of this formula, one built by analogy with a form of GeS₂, in space group P2_1/c, whose strongest bonds, judged by their lengths, form layers."]}, "run_times": {"this_property": ["Our DFT code, r²SCAN single point with density of states (6 atoms, 6×6×6 k-mesh, 13×13×13 k-mesh for the density of states): 6 s on 16 vCPUs (AMD EPYC)."]}}